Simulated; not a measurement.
{"material": "ZrO2 with Ba on 3.12% of the cation sites and compensating vacancies on 1.56% of the O sites, as a (111) film at -3% biaxial strain", "wanted": "its permittivity, stiffness and piezoelectric constants", "series": ["Fluorite oxides with 1 Ba on cation sites and 1 anion vacancy, in a cell of 32 formula units, as a (111) film at -3% strain: the host changes", "ZrO2 with 1 X on cation sites and 1 anion vacancy, in a cell of 32 formula units, as a (111) film at -3% strain: the element X changes", "ZrO2 with 1 Ba on cation sites and 1 anion vacancy, in a cell of 32 formula units, as a (111) film: the strain changes"], "method": "Plane-wave PAW DFT in our DFT code, at 0 K, in a neutral periodic cell of 32 formula units, Zr31BaO63, with a smooth cutoff centred at 570 eV (510 in HSE06). Structures were searched with the learned potential PET-MAD, and relaxed on the forces of r²SCAN+rVV10. The cations are in one fixed quasi-random arrangement. Vacancies and guest anions are on the lowest sites that a search of each stress-free phase found. The search for the tetragonal phase leans against forms in which Hf and Zr lose their eighth bond, so such a form can lie lower. The film is a bulk cell with no surfaces, whose plane is held at this strain from the same composition's stress-free polar phase (positive is tensile). It can stretch and shear out of that plane. The other phases are clamped to that plane, each in the lowest of the orientations that fit it best. One that wasn't found may last in an orientation that fits less well. Values in r²SCAN, PBEsol and LDA are each relaxed again in that functional, on its own lattice. Gaps are between the last filled and the first empty level on four k-points that include Γ, after a search for lower electronic states, and HSE06's are on the r²SCAN+rVV10 structures. Optical permittivities and Born charges are by perturbation theory, on k-points that our DFT code refines. The ions' harmonic response, the stiffness and the Berry phases are by finite differences on the k-point (¼, ¼, ¼).", "definitions": "Permittivities are relative and at fixed strain, stiffnesses are at fixed field, and piezoelectric constants are the proper ones. All are those of one domain, with no part from moving walls, hopping defects or a change of phase. Axes 1, 2 and 3 are x, y and z, which lie along or near each cell's a, b and c. In the polar phase a is the long axis, and c points along the polarisation as counted from the fluorite structure. The tetragonal phase has a cell like the fluorite's, and its fourfold axis is that of its largest shift, which is usually a. d33f is along the normal of the film, with the plane across it clamped. A mean is a third of the trace. Stiffnesses are the slopes of the stress in the strained state, and C13 is that of σ3. The effective polar frequency is that at which one vibration with all the Born charges' strength would give the ions' part of the permittivity. The shifts are means along axis 3, for a field or a strain along it, and linearity is tested only there. Coordinations are Hoppe's effective ones.", "known_errors": ["Mean errors of r²SCAN+rVV10 against measurements at room temperature, with marks that were set beforehand: monoclinic and polar fluorites' static permittivity, 17% on 4 values (mark 25%); bulk yttria-stabilised zirconia's static permittivity, 21% on 4 values (mark 20%) and 44% on 1 change with doping, which misses; doped tetragonal and cubic films' static permittivity, 41% on 6 values (mark 25%), which misses; yttria-stabilised zirconia's optical permittivity, 9% on 1 value (mark 10%).", "For HfO2 and its alloys alone, the sizes were off by these amounts: static permittivity −31 to +145% (8 values).", "For ZrO2 and its alloys alone, the sizes were off by these amounts: static permittivity −11 to +27% (6 values); optical permittivity +9% (1 value).", "Laboratories differ by up to about half on these permittivities. Stiffnesses, piezoelectric constants, strained films and uncompensated vacancies weren't checked against measurements.", "Against denser k-meshes, in one or two doped cells, the semilocal permittivities, stiffnesses and e33 moved by 0.2% at most, and the shears' e by under 2%, but the one k-point splits tetragonal HfO2's two equal principal values by up to 6%.", "In 16 polar cells VASP, along our DFT code's patterns of shifts, differed on average by 2.9% in the ions' part of ε33, 3.7% in e33 and 0.6% in C33.", "In 3 doped hafnias, the standard deviation between two or three quasi-random arrangements was 0 to 2% in the monoclinic phase's mean static permittivity, 1 to 5% in the polar one's, 18 to 39% in the tetragonal one's and 7 to 43% in e33.", "In 5 doped zirconias, the standard deviation between two or three quasi-random arrangements was 0 to 1% in the monoclinic phase's mean static permittivity, 1 to 10% in the polar one's, 2 to 7% in the tetragonal one's and 3 to 32% in e33."], "doubts": ["Some of these results are doubtful; see the notes after them."], "phases": {"polar orthorhombic (Pca2₁)": {"mean_static_permittivity": {"r²SCAN+rVV10": 24.2, "r²SCAN": 25.2, "PBEsol": 25.7, "LDA": 24.0}, "static_permittivity_normal_to_the_film": {"r²SCAN+rVV10": 26.0, "r²SCAN": 27.2, "PBEsol": 27.5, "LDA": 25.3}, "static_permittivity_11_22_33": {"r²SCAN+rVV10": [20.3, 23.6, 28.7], "r²SCAN": [20.9, 24.7, 29.9], "PBEsol": [21.5, 25.5, 30.0], "LDA": [20.1, 23.7, 28.2]}, "mean_optical_permittivity": {"r²SCAN+rVV10": 5.05, "r²SCAN": 5.02, "PBEsol": 5.51, "LDA": 5.5}, "e33_C_per_m2": {"r²SCAN+rVV10": -2.89, "r²SCAN": -2.6, "PBEsol": -2.88, "LDA": -3.26}, "e31_C_per_m2": {"r²SCAN+rVV10": -1.28, "r²SCAN": -1.42, "PBEsol": -1.22, "LDA": -0.99}, "e32_C_per_m2": {"r²SCAN+rVV10": -2.57, "r²SCAN": -2.64, "PBEsol": -2.57, "LDA": -2.45}, "e15_C_per_m2": {"r²SCAN+rVV10": -0.15, "r²SCAN": -0.17, "PBEsol": -0.14, "LDA": -0.09}, "e24_C_per_m2": {"r²SCAN+rVV10": 0.71, "r²SCAN": 0.75, "PBEsol": 0.77, "LDA": 0.74}, "d33f_pm_per_V": {"r²SCAN+rVV10": -5.2, "r²SCAN": -6.19, "PBEsol": -5.72, "LDA": -4.92}, "C11_C22_C33_GPa": {"r²SCAN+rVV10": [415, 359, 329], "r²SCAN": [399, 358, 345], "PBEsol": [398, 345, 320], "LDA": [426, 364, 317]}, "C23_C13_C12_GPa": {"r²SCAN+rVV10": [115, 130, 174], "r²SCAN": [115, 126, 162], "PBEsol": [111, 129, 168], "LDA": [118, 144, 190]}, "C44_C55_C66_GPa": {"r²SCAN+rVV10": [88, 96, 124], "r²SCAN": [85, 88, 119], "PBEsol": [81, 88, 117], "LDA": [87, 98, 125]}, "gap_eV": {"r²SCAN+rVV10": 4.16, "r²SCAN": 4.19, "PBEsol": 3.65, "LDA": 3.63, "HSE06": 5.24}, "lattice_constants_A": {"r²SCAN+rVV10": [5.223, 5.009, 5.052], "r²SCAN": [5.237, 5.023, 5.073], "PBEsol": [5.208, 5.002, 5.044], "LDA": [5.167, 4.966, 4.998]}, "what_explains_them_in_r²SCAN+rVV10": {"angles_deg": [87.8, 88.0, 87.9], "volume_per_cation_site_A3": 32.98, "density_g_per_cm3": 6.252, "by_element": {"Ba": {"coordination": 6.8, "bond_A": 2.576, "bader_charge_e": 1.52, "mean_born_charge_e": 2.89, "shift_against_O_pm_per_MV_per_cm": 0.46, "shift_against_O_pm_per_percent_of_strain": -1.28}, "Zr": {"coordination": 6.6, "bond_A": 2.123, "bader_charge_e": 2.68, "mean_born_charge_e": 5.35, "shift_against_O_pm_per_MV_per_cm": 1.0, "shift_against_O_pm_per_percent_of_strain": -1.81}, "O": {"coordination": 3.3, "bond_A": 2.123, "bader_charge_e": -1.34, "mean_born_charge_e": -2.68}}, "mean_stress_in_the_plane_GPa": -12.5, "anions'_mean_polar_shift_A": 0.319, "vacancies'_and_guest_anions'_sites": [{"what": "anion vacancy", "bonded_sites": ["Ba", "Zr", "Zr"], "nearest_dopant_A": 2.1}], "effective_polar_frequency_per_cm": 314, "ions'_part_of_the_permittivity_33": {"linear": 23.8, "between fields of ±1 MV/cm": 23.8}, "with_the_ions_clamped": {"e33_C_per_m2": 0.59, "C33_GPa": 435}, "ions'_part_of_e33_C_per_m2": {"linear": -3.49, "between strains of ±0.5%": -3.48}}}, "tetragonal (P4₂/nmc)": {"orientation": "It has its fourfold axis at about 55° to the film's normal.", "mean_static_permittivity": {"r²SCAN+rVV10": 38.8, "r²SCAN": 36.4, "PBEsol": 35.8, "LDA": 37.4}, "static_permittivity_normal_to_the_film": {"r²SCAN+rVV10": 53.5, "r²SCAN": 47.3, "PBEsol": 45.8, "LDA": 49.9}, "static_permittivity's_principal_values": {"r²SCAN+rVV10": [18.2, 31.4, 67.0], "r²SCAN": [18.3, 32.9, 58.2], "PBEsol": [19.2, 32.7, 55.6], "LDA": [18.9, 30.1, 63.2]}, "mean_optical_permittivity": {"r²SCAN+rVV10": 4.92, "r²SCAN": 4.88, "PBEsol": 5.33, "LDA": 5.37}, "gap_eV": {"r²SCAN+rVV10": 4.43, "r²SCAN": 4.43, "PBEsol": 3.91, "LDA": 3.93, "HSE06": 5.56}, "lattice_constants_A": {"r²SCAN+rVV10": [5.283, 5.136, 5.13], "r²SCAN": [5.313, 5.153, 5.148], "PBEsol": [5.274, 5.135, 5.128], "LDA": [5.2, 5.083, 5.075]}, "share_of_Hf_and_Zr_with_eight_bonds_of_those_that_vacancies_allow": {"r²SCAN+rVV10": 0.22, "r²SCAN": 0.18, "PBEsol": 0.18, "LDA": 0.26}, "what_explains_them_in_r²SCAN+rVV10": {"angles_deg": [85.6, 86.5, 86.0], "volume_per_cation_site_A3": 34.55, "density_g_per_cm3": 5.967, "by_element": {"Ba": {"coordination": 7.2, "bond_A": 2.584, "bader_charge_e": 1.53, "mean_born_charge_e": 2.85, "shift_against_O_pm_per_MV_per_cm": 2.09}, "Zr": {"coordination": 6.3, "bond_A": 2.134, "bader_charge_e": 2.68, "mean_born_charge_e": 5.27, "shift_against_O_pm_per_MV_per_cm": 1.99}, "O": {"coordination": 3.2, "bond_A": 2.138, "bader_charge_e": -1.34, "mean_born_charge_e": -2.64}}, "mean_stress_in_the_plane_GPa": -1.0, "anions'_mean_tetragonal_shift_along_a_b_c_A": [0.32, 0.0, 0.01], "vacancies'_and_guest_anions'_sites": [{"what": "anion vacancy", "bonded_sites": ["Ba", "Zr", "Zr"], "nearest_dopant_A": 2.0}], "effective_polar_frequency_per_cm": 226, "ions'_part_of_the_permittivity_33": {"linear": 41.5, "between fields of ±1 MV/cm": 45.4}}}, "monoclinic (P2₁/c)": {"not_found": "It relaxed to a structure nearer to the tetragonal phase. It ended 0.35 Å rms from the pure tetragonal phase, with 2 atoms over 0.7 Å from its sites, and 39% of the way to the monoclinic phase."}}, "changes": {"from": "ZrO2 with Ba on 3.12% of the cation sites and compensating vacancies on 1.56% of the O sites, as a (111) film at 0% biaxial strain", "the polar phase's static permittivity normal to the film": {"r²SCAN+rVV10": 0.5, "r²SCAN": 0.8, "PBEsol": 0.6, "LDA": 0.3, "methods_agree_on_the_sign": "too close to tell"}, "the polar phase's e33, in C/m²": {"r²SCAN+rVV10": -1.24, "r²SCAN": -1.16, "PBEsol": -1.32, "LDA": -1.4, "methods_agree_on_the_sign": "yes"}, "the polar phase's d33 with its plane clamped, in pm/V": {"r²SCAN+rVV10": -2.3, "r²SCAN": -3.02, "PBEsol": -2.93, "LDA": -2.46, "methods_agree_on_the_sign": "yes"}, "the tetragonal phase's static permittivity normal to the film, with its fourfold axis at about 55° to the film's normal": {"r²SCAN+rVV10": 1.0, "r²SCAN": -8.5, "PBEsol": -7.3, "LDA": 5.1, "methods_agree_on_the_sign": "no"}}, "r²SCAN+rVV10_structure_of_the_polar_phase": {"cell_A": [[10.442, 0.194, 0.187], [0.177, 10.015, 0.187], [0.177, 0.194, 10.101]], "fractional_positions": {"Ba": "0.0074 0.0395 0.0072", "Zr": "0.9805 0.9917 0.5034; 0.0125 0.7589 0.7570; 0.0126 0.7571 0.2516; 0.9867 0.4826 0.9987; 0.9834 0.4972 0.5005; 0.0144 0.2554 0.7364; 0.0131 0.2627 0.2741; 0.7648 0.9844 0.7450; 0.7628 0.9846 0.2476; 0.7379 0.7615 0.0031; 0.7329 0.7593 0.5013; 0.7663 0.4857 0.7507; 0.7631 0.4879 0.2464; 0.7271 0.2558 0.9995; 0.7272 0.2566 0.4975; 0.4814 0.9890 0.9994; 0.4814 0.9891 0.4998; 0.5172 0.7568 0.7532; 0.5156 0.7573 0.2528; 0.4899 0.4969 0.9974; 0.4849 0.4938 0.4973; 0.5179 0.2557 0.7480; 0.5135 0.2556 0.2498; 0.2625 0.9830 0.7523; 0.2628 0.9825 0.2533; 0.2321 0.7556 0.9995; 0.2291 0.7591 0.5028; 0.2638 0.4900 0.7446; 0.2630 0.4912 0.2458; 0.2544 0.2648 0.9898; 0.2376 0.2587 0.4946", "O": "0.8659 0.8517 0.8727; 0.8777 0.8444 0.6238; 0.8701 0.8541 0.3790; 0.8710 0.8355 0.1319; 0.9343 0.5776 0.8150; 0.8122 0.5861 0.5680; 0.9314 0.5825 0.3147; 0.8133 0.5758 0.0610; 0.8742 0.3363 0.8751; 0.8784 0.3526 0.6215; 0.8644 0.3554 0.3787; 0.8880 0.3353 0.1253; 0.9390 0.0764 0.7539; 0.8017 0.0766 0.5445; 0.9394 0.0816 0.2939; 0.7863 0.0818 0.0651; 0.6164 0.8936 0.8760; 0.6282 0.8940 0.6252; 0.6161 0.8917 0.3746; 0.6263 0.8942 0.1265; 0.6847 0.6578 0.8166; 0.5613 0.6612 0.5642; 0.6842 0.6566 0.3182; 0.5651 0.6604 0.0674; 0.6189 0.3932 0.8710; 0.6305 0.3944 0.6227; 0.6147 0.3920 0.3712; 0.6318 0.3922 0.1238; 0.6862 0.1595 0.8108; 0.5574 0.1594 0.5639; 0.6825 0.1608 0.3126; 0.5456 0.1654 0.0576; 0.3715 0.8514 0.8781; 0.3787 0.8503 0.6271; 0.3685 0.8497 0.3789; 0.3831 0.8521 0.1261; 0.4323 0.5873 0.8127; 0.3136 0.5860 0.5641; 0.4309 0.5839 0.3096; 0.3144 0.5818 0.0629; 0.3761 0.3584 0.8688; 0.3823 0.3504 0.6203; 0.3676 0.3538 0.3700; 0.3836 0.3545 0.1203; 0.4256 0.0899 0.8172; 0.3077 0.0844 0.5671; 0.4316 0.0832 0.3136; 0.2893 0.0802 0.0626; 0.1254 0.8823 0.8707; 0.1268 0.8958 0.6258; 0.1156 0.8947 0.3780; 0.1410 0.8743 0.1361; 0.1814 0.6534 0.8192; 0.0624 0.6589 0.5716; 0.1830 0.6572 0.3249; 0.0677 0.6422 0.0744; 0.1241 0.3887 0.8730; 0.1331 0.3910 0.6221; 0.1195 0.4003 0.3733; 0.1298 0.3610 0.1219; 0.1749 0.1541 0.8253; 0.0559 0.1745 0.5340; 0.1872 0.1611 0.3085"}}, "notes_on_the_results": {"doubts": ["In every method the tetragonal cell has distorted with the cell's own period, and only 18 to 26% of the Hf and Zr that could have eight bonds keep them. That can halve its permittivity."]}, "run_times": ["one phase's search with PET-MAD, and its r²SCAN+rVV10 relaxations in our DFT code, 3 runs (95 atoms): 400 to 775 s each on 4 vCPUs (AMD EPYC).", "one phase's search with PET-MAD, and its r²SCAN+rVV10 relaxations in our DFT code, 3 runs (95 atoms): 798 to 1,360 s each on 8 vCPUs (AMD EPYC).", "one phase's r²SCAN+rVV10 relaxations in our DFT code as a clamped film, with starts and steps from PET-MAD, 3 runs (95 atoms): 270 to 405 s each on 8 vCPUs (Intel Xeon).", "r²SCAN+rVV10 relaxations and responses to fields and strains, for 2 phases, in our DFT code (95 atoms): 1,558 s on 16 vCPUs (AMD EPYC).", "the phases relaxed again in r²SCAN, in our DFT code, with steps from PET-MAD (95 atoms): 201 s on 8 vCPUs (Intel Xeon).", "r²SCAN relaxations and responses to fields and strains, for 2 phases, in our DFT code (95 atoms): 1,378 s on 16 vCPUs (Intel Xeon).", "the phases relaxed again in PBEsol, in our DFT code, with steps from PET-MAD (95 atoms): 107 s on 8 vCPUs (AMD EPYC).", "PBEsol relaxations and responses to fields and strains, for 2 phases, in our DFT code (95 atoms): 924 s on 16 vCPUs (Intel Xeon 6975P-C).", "the phases relaxed again in LDA, in our DFT code, with steps from PET-MAD (95 atoms): 163 s on 8 vCPUs (AMD EPYC).", "LDA relaxations and responses to fields and strains, for 2 phases, in our DFT code (95 atoms): 851 s on 16 vCPUs (AMD EPYC).", "HSE06 single points in our DFT code, with a search for lower electronic states (95 atoms): 312 s on 16 vCPUs (AMD EPYC 9R45)."]}